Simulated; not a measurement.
{"formula": "Sc6ZnBi2", "space_group": "P-62m", "property": "orbital make-up of the electronic states", "method": {"name": "r²SCAN, with Löwdin's projections of the states", "program": "our DFT code", "known_error": "In our tests on 61 crystals, our DFT code and VASP agreed within 0.05 eV on a centre and 1 point on a share nine times in ten, but another choice of orbitals often changes a share by 10 to 60% of itself, and typically moves a centre by 0.1 eV, or by 0.3 for an early metal's d and 0.7 for a metal's p."}, "notes": ["Our DFT code projects the states on free atoms' orbitals, made orthogonal by Löwdin's method, and our own script averages over energy, so counts and shares are approximate.", "A shell's centre is the mean energy of the middle 80% of its filled states, over all its element's atoms, and its marks are the means around their 10% and 90% points. Its count includes its share of the bonds, so a formally empty shell has one too.", "In our tests against measurement (in arXiv:1505.05245 and arXiv:2007.11150), r²SCAN put the d states of Zn and Cd 1.6 to 3.2 eV too high.", "Energies are from the Fermi level, and states are counted down to −17 eV. A shell may have gaps between its marks, so its centre is a mean and needn't be a level. Weight in a distant band can pull a mark far out, and the centre too.", "Densities of states are of both spins, and are converged to about 5%, except beside narrow peaks and in dips. Those at the Fermi level are averaged over about 0.1 eV, so beside a steep edge they take in its tail.", "The rest of the states lies in shells that aren't named, such as most elements' outer s, or in no orbital, as between the atoms. Most metals' empty p shells aren't projected on, so their neighbours' counts and shares take in part of that weight.", "The d shell of Sc is wide enough to take in part of the neighbours' states, so its weight in the filled states and at the Fermi level can be too high.", "These states are calculated without spin–orbit coupling, which would split Bi 6p.", "The remaining notes are on the crystal's structure and ground state.", "r²SCAN can give a metal moments that are too large, or that the real one lacks, and can choose the wrong order."], "structure": {"cell": {"a": 7.714, "c": 4.153}, "sites": [["Sc", "3f", 0.3992, 0, 0], ["Sc", "3g", 0.7646, 0, 0.5], ["Zn", "1a", 0, 0, 0], ["Bi", "2d", "1/3", "2/3", 0.5]], "relaxed_in": "r²SCAN", "starting_structure": "a calculated one from the Alexandria database"}, "values": {"filled_shells": {"Sc 3d": {"electrons_per_atom": 1.9, "centre_eV": -1.45, "lower_mark_eV": -4.2, "upper_mark_eV": -0.3}, "Zn 3d": {"electrons_per_atom": 9.9, "centre_eV": -7.06, "lower_mark_eV": -7.2, "upper_mark_eV": -7.0}, "Bi 6s": {"electrons_per_atom": 1.7, "centre_eV": -11.72, "lower_mark_eV": -12.1, "upper_mark_eV": -10.2}, "Bi 6p": {"electrons_per_atom": 4.1, "centre_eV": -3.32, "lower_mark_eV": -4.7, "upper_mark_eV": -1.7}}, "states_at_the_fermi_level_per_eV_per_atom": 0.49, "mean_states_per_eV_per_atom_in_ranges_from_the_fermi_level": {"−1.5 to 0 eV": 0.73, "−0.3 to 0 eV": 0.54, "0 to 0.3 eV": 0.65, "0 to 1.5 eV": 0.98}, "shares_at_the_fermi_level_percent": {"Sc 3d": 87, "Bi 6p": 3, "the rest": 10}, "states_at_the_fermi_level_per_eV_per_atom_of_its_element": {"Sc 3d": 0.63, "Zn 3d": 0.017, "Bi 6s": 0.001, "Bi 6p": 0.074}}, "ground_state": {"method": "r²SCAN", "program": "our DFT code", "energy_above_hull_meV_per_atom": 13, "magnetic_order": "ferromagnetic"}, "notes_on_the_results": {"notes": ["Within 1.5 eV of the Fermi level the density of states, per eV and atom and averaged over about 0.1 eV, is highest (1.55) at +0.85 eV. It stays above half of that from +0.23 to +1.33 eV. Within 1.5 eV of the Fermi level it is lowest (0.47) at −0.40 eV."]}, "run_times": {"this_property": ["Our DFT code, r²SCAN single point with density of states (9 atoms, 324 k-points, 1,600-point k-mesh for the density of states, spin-polarised): 72 s on 16 vCPUs (AMD EPYC)."]}}